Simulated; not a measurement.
{"formula": "CoGe", "space_group": "C2/m", "property": "Bader charges", "method": {"name": "r²SCAN, with Bader's analysis of the density", "program": "our DFT code", "known_error": "In our tests on over 100 crystals, our DFT code's and VASP's mean charges of an element differed by 0.01 e in the median, and by about 0.3 e at most, in perchlorates, where our DFT code's match a calculation with all the electrons."}, "notes": ["A Bader charge is not an oxidation state: in a salt it's usually smaller, and in an alloy it also counts how the atoms share the space.", "Our own script averages the atoms' charges, and gives any maximum of the density on a bond between two like atoms of a non-metal or metalloid to those atoms.", "Electrons between the atoms, as in an electride, count as an atom's unless the density has a maximum there.", "The remaining notes are on the crystal's structure and ground state.", "A crystal with this formula and space group has been made, but this one began from another, predicted structure, and needn't have the same arrangement of atoms.", "r²SCAN puts the magnetic metals Cr, Fe and Co too low in energy beside many of their compounds, so one that has been made can seem unstable, most of all where that element is among its competing phases.", "r²SCAN can give a metal moments that are too large, or that the real one lacks, and can choose the wrong order."], "caution": "The crystal's structure or ground state is in some doubt; see the notes after the results.", "structure": {"cell": {"a": 8.495, "b": 2.917, "c": 4.047, "beta": 103.25}, "sites": [["Co", "4i", 0.1128, 0, 0.299], ["Ge", "4i", 0.3786, 0, 0.1955]], "relaxed_in": "r²SCAN", "starting_structure": "a calculated one from the Alexandria database"}, "values": {"mean_charges_e": {"Co": -0.12, "Ge": 0.12}, "mean_basin_volumes_Å3": {"Co": 11.3, "Ge": 13.1}}, "ground_state": {"method": "r²SCAN", "program": "our DFT code", "energy_above_hull_meV_per_atom": 175, "magnetic_order": "antiferromagnetic"}, "notes_on_the_results": {"notes": ["The remaining notes are on the crystal's structure and ground state.", "The crystal lies 175 meV per atom above another structure of this formula, one built by analogy with a form of NiGe, in space group Pnma.", "Another structure of this formula, one from the Materials Project in space group P2_13, lies 90 meV per atom below the crystal."]}, "run_times": {"this_property": ["Our DFT code, r²SCAN single point with Bader charges (8 atoms, 2,340 k-points, spin-polarised): 60 s on 16 vCPUs (AMD EPYC)."]}}